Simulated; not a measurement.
{"material": "amorphous SiO₂/largely crystalline HfO₂ with an oxide layer of 75% Nb and 25% Th", "family": "dipole layers between amorphous silica and largely crystalline hafnia", "design": {"dopant": "Nb", "codopant": "Th", "share": 25}, "added_cations_1e14_per_cm2": {"Nb": 5.44, "Th": 1.81}, "method": "Learned potentials made this structure. NEP89 quenched the two films, and PET-MAD relaxed them, and then, with every mass set to 25 u, melted the middle of the stack at 5000 K, held it at 3200 K for 4.5 ps, cooled it to 1400 K in 9 ps and then to 100 K, and relaxed it. r²SCAN at 500 eV (PAW, Γ point, dipole correction) then relaxed it for up to 12 steps, towards 0.12 eV/Å. Atoms tagged 0 stayed where the potentials put them, and those tagged 2 moved as one body. The undoped stacks' and crystalline oxides' values were calculated beforehand in the DFT code, with the same PAW files. A threshold shift is the vacuum step of a blank, which is the same stack with a layer of HfO₂, less this stack's.", "check_against_measurements": "This method missed its check: for six elements, differences between mean shifts were 0.32 V off, where 0.25 was allowed and predicting no change gives 0.44. That supports a large change's direction, and not its size. The other quantities are unchecked. No measured shift was compared for Nb. No measured shift was compared for Th.", "limits": "There is no silicon channel, gate metal or fixed charge, and the layer was put at the interface by hand. The potentials have no explicit long-range electrostatics. PET-MAD's energies favour large dipoles more than r²SCAN's do, so it probably exaggerates differences between layers. The slab's free faces can set its gap. The melt's height is fixed by an assumed volume for each oxide, which the added thickness mostly repeats.", "note": "This is one small glass. Its step scatters from glass to glass by 0.6 to 1.2 V, depending on the layer, so only the mean of many is a prediction. A state's shares are as the DFT code divides it among the atoms, and another division would give other shares.", "zero_of_the_shifts": "The blank only adds HfO₂ to HfO₂, which should shift nothing, yet its vacuum step lies 0.26 ± 0.05 V from that of the stack with no layer, for an unknown cause. So the zero of these shifts is unsure by about that much, and those from the blank were mostly more negative than the measured ones. This layer's mean shift is negative from the blank and positive from the stack with no layer, so the calculation doesn't show which way it moves a threshold.", "threshold_shift_of_all_cells_V": {"mean": -0.131, "standard_error": 0.058, "cells": 126, "mean_from_the_stack_with_no_layer": 0.15}, "r2SCAN": {"vacuum_step_hafnia_less_silica_eV": -0.85, "slab_gap_eV": 3.332, "highest_filled_state_shares": {"Si": 0.0, "O": 0.95, "Hf": 0.05, "Nb": 0.0, "Th": 0.0}, "lowest_empty_state_shares": {"Si": 0.0, "O": 0.31, "Hf": 0.02, "Nb": 0.65, "Th": 0.02}, "threshold_shift_V": -0.555, "largest_force_left_eV_per_angstrom": 0.118, "dopants": {"Nb": {"effective_coordination_number": 4.49, "oxygen_bond_angstrom": 1.906, "share_of_its_oxygens_on_Si": 0.17, "share_of_its_oxygens_on_Hf": 0.43}, "Th": {"effective_coordination_number": 6.18, "oxygen_bond_angstrom": 2.364, "share_of_its_oxygens_on_Si": 0.17, "share_of_its_oxygens_on_Hf": 0.42}}, "Si_O_Si_bridges": 45, "oxygens_on_one_Si": 6, "O_O_bonds": 0}, "structure_from_the_learned_potentials": {"cell_angstrom": [10.5, 10.5, 30.0], "elements": "Si O Si O O Si Si O Si O O O O Si O Si O O O O Si O Si O O Si Si Si O O O O Si O O Si O O O Si O O O Si O Si O O O O O O O Si Si O O O O O O O Si Si Si O Si O O Si O O O Hf O O O Hf Hf O Hf O O O O O O O O O O Hf O O O Hf O O O Hf O O O O O Hf O O O Hf O Hf O Hf Hf O Hf O O O O O Hf Hf O Hf Hf O O O Hf O Hf Hf O O Hf O O O Hf O Hf Hf O O O O O O Nb O Th Th O O Nb Nb Nb O O O O Nb O O O Nb O O O", "tags": "000011000110111111111010000111101010110101001101010011001110000000001100122111212212122122211111112122112221221221221211122211112212211221222111111111111111111111111111111", "positions_angstrom": [[4.75, 7.036, 8.82], [2.42, 5.132, 6.074], [0.911, 1.338, 6.339], [9.968, 1.146, 5.57], [7.998, 1.614, 12.183], [7.201, 5.557, 9.539], [4.015, 5.354, 6.452], [6.361, 6.863, 9.03], [9.177, 10.267, 6.003], [10.397, 8.134, 10.218], [5.627, 0.382, 12.286], [8.077, 5.046, 8.173], [1.836, 3.938, 13.168], [4.091, 10.431, 12.632], [5.954, 4.655, 10.085], [10.241, 8.524, 11.812], [3.389, 4.255, 10.226], [9.19, 7.485, 12.45], [4.475, 0.283, 9.33], [2.147, 8.98, 9.264], [1.949, 4.687, 9.587], [4.184, 5.686, 8.061], [3.594, 9.444, 9.878], [8.884, 2.545, 8.285], [4.571, 6.675, 5.664], [6.017, 2.934, 6.427], [1.333, 4.062, 6.668], [6.48, 1.537, 11.589], [1.093, 8.317, 12.748], [7.855, 7.235, 16.915], [3.227, 10.0, 11.354], [9.097, 10.41, 7.643], [0.483, 3.814, 12.199], [2.568, 8.235, 5.683], [3.873, 3.31, 14.618], [8.727, 3.839, 7.312], [9.742, 10.047, 12.12], [6.86, 1.254, 10.03], [7.56, 3.459, 6.222], [8.635, 5.96, 12.481], [10.188, 4.301, 6.674], [5.418, 2.767, 11.613], [1.618, 2.688, 5.833], [0.97, 7.788, 9.036], [1.576, 6.277, 9.29], [9.482, 1.1, 11.698], [4.386, 8.223, 7.76], [0.011, 2.238, 12.304], [6.209, 0.022, 7.679], [9.708, 0.97, 10.104], [0.701, 8.116, 7.501], [10.209, 9.089, 5.483], [0.852, 4.163, 10.663], [3.338, 4.526, 13.679], [6.171, 10.5, 6.049], [0.667, 1.459, 7.939], [8.066, 5.742, 10.925], [7.713, 5.88, 13.842], [4.284, 7.911, 10.124], [5.818, 1.536, 5.588], [7.659, 10.104, 5.473], [1.819, 3.884, 8.189], [4.148, 8.184, 6.137], [5.887, 1.155, 8.788], [1.2, 8.951, 6.197], [4.926, 4.071, 6.034], [9.696, 1.158, 8.529], [5.078, 9.391, 5.548], [9.826, 4.843, 12.67], [4.779, 4.161, 11.076], [1.77, 10.483, 6.209], [5.759, 2.565, 7.998], [4.152, 7.733, 20.548], [4.326, 2.469, 24.103], [0.325, 9.473, 22.514], [6.748, 4.135, 20.812], [4.423, 9.068, 13.46], [5.171, 9.514, 20.346], [6.992, 7.719, 23.0], [9.362, 7.732, 20.68], [4.328, 5.968, 24.102], [3.182, 0.72, 24.524], [9.402, 0.685, 20.515], [5.624, 7.718, 24.472], [9.186, 2.466, 18.692], [0.328, 5.971, 22.514], [5.576, 9.472, 22.516], [9.161, 6.007, 18.948], [0.373, 4.219, 24.469], [8.102, 2.469, 22.711], [8.104, 5.969, 22.709], [2.731, 4.284, 19.198], [6.677, 7.694, 20.84], [8.228, 4.253, 17.089], [3.348, 1.423, 16.76], [5.295, 6.005, 20.405], [5.644, 5.144, 16.05], [1.45, 0.633, 20.604], [8.432, 4.219, 24.522], [0.045, 5.957, 20.445], [5.573, 2.47, 22.516], [3.184, 7.72, 24.524], [4.191, 4.27, 20.639], [3.612, 9.524, 18.801], [0.322, 2.468, 22.512], [9.577, 2.468, 24.099], [3.181, 4.22, 24.527], [4.178, 0.818, 20.452], [5.623, 4.218, 24.472], [9.58, 9.468, 24.102], [6.708, 0.793, 20.83], [9.577, 5.968, 24.099], [0.376, 0.72, 24.471], [8.049, 4.307, 19.142], [1.74, 4.219, 22.998], [2.854, 9.47, 22.712], [2.816, 0.953, 18.803], [5.576, 5.969, 22.515], [4.106, 2.631, 18.757], [1.458, 7.783, 20.863], [1.47, 4.165, 20.902], [8.434, 0.721, 24.527], [4.328, 9.47, 24.101], [6.99, 0.719, 23.001], [3.992, 6.023, 18.703], [0.029, 9.388, 20.458], [7.872, 7.606, 19.155], [0.06, 8.443, 15.883], [2.851, 2.47, 22.714], [2.855, 5.968, 22.712], [5.385, 2.508, 20.388], [5.624, 0.721, 24.474], [1.74, 0.719, 22.997], [2.646, 7.69, 19.085], [6.607, 9.488, 18.928], [8.102, 9.47, 22.718], [1.742, 7.719, 22.998], [9.48, 4.152, 20.599], [8.433, 7.716, 24.526], [0.375, 7.721, 24.47], [6.99, 4.219, 22.998], [6.656, 5.915, 18.953], [7.904, 0.658, 19.141], [0.134, 2.432, 20.345], [9.093, 9.353, 18.782], [5.082, 7.525, 16.378], [8.832, 0.542, 17.049], [3.197, 0.905, 13.534], [1.457, 5.912, 19.052], [7.279, 2.294, 15.605], [5.026, 9.131, 15.249], [2.491, 7.224, 17.026], [1.95, 1.885, 15.117], [5.225, 2.697, 16.526], [2.902, 9.218, 15.424], [0.952, 8.943, 18.657], [8.829, 2.578, 16.553], [6.889, 6.619, 15.539], [10.308, 9.761, 17.248], [10.35, 2.793, 15.552], [3.096, 4.288, 17.038], [6.668, 8.289, 14.665], [1.516, 2.623, 18.875], [3.695, 5.987, 16.492], [5.492, 0.228, 15.89], [1.088, 0.542, 17.242], [3.134, 5.838, 14.624], [1.329, 8.966, 14.547], [6.647, 2.358, 18.662], [4.342, 4.914, 12.462], [0.628, 0.107, 14.473]]}, "structure_after_r2SCAN": {"cell_angstrom": [10.5, 10.5, 30.0], "elements": "Si O Si O O Si Si O Si O O O O Si O Si O O O O Si O Si O O Si Si Si O O O O Si O O Si O O O Si O O O Si O Si O O O O O O O Si Si O O O O O O O Si Si Si O Si O O Si O O O Hf O O O Hf Hf O Hf O O O O O O O O O O Hf O O O Hf O O O Hf O O O O O Hf O O O Hf O Hf O Hf Hf O Hf O O O O O Hf Hf O Hf Hf O O O Hf O Hf Hf O O Hf O O O Hf O Hf Hf O O O O O O Nb O Th Th O O Nb Nb Nb O O O O Nb O O O Nb O O O", "tags": "000011000110111111111010000111101010110101001101010011001110000000001100122111212212122122211111112122112221221221221211122211112212211221222111111111111111111111111111111", "positions_angstrom": [[4.75, 7.036, 8.82], [2.42, 5.132, 6.074], [0.911, 1.338, 6.339], [9.968, 1.146, 5.57], [8.039, 1.564, 12.151], [7.194, 5.54, 9.51], [4.015, 5.354, 6.452], [6.361, 6.863, 9.03], [9.177, 10.267, 6.003], [10.341, 8.1, 10.16], [5.708, 0.295, 12.215], [8.077, 5.046, 8.173], [1.863, 3.829, 13.051], [4.193, 10.31, 12.58], [5.948, 4.624, 10.022], [10.216, 8.421, 11.768], [3.391, 4.216, 10.19], [9.159, 7.384, 12.407], [4.476, 0.285, 9.32], [2.136, 8.98, 9.262], [1.952, 4.678, 9.579], [4.184, 5.686, 8.061], [3.592, 9.441, 9.862], [8.884, 2.545, 8.285], [4.571, 6.675, 5.664], [6.017, 2.934, 6.427], [1.333, 4.062, 6.668], [6.528, 1.482, 11.547], [1.108, 8.12, 12.589], [7.903, 7.022, 16.731], [3.238, 9.996, 11.334], [9.097, 10.41, 7.643], [0.494, 3.716, 12.132], [2.568, 8.235, 5.683], [3.888, 3.185, 14.457], [8.727, 3.839, 7.312], [9.744, 9.953, 12.092], [6.907, 1.222, 9.987], [7.56, 3.459, 6.222], [8.645, 5.844, 12.414], [10.188, 4.301, 6.674], [5.442, 2.696, 11.536], [1.618, 2.688, 5.833], [0.97, 7.788, 9.036], [1.589, 6.274, 9.303], [9.507, 1.009, 11.682], [4.386, 8.223, 7.76], [0.063, 2.133, 12.268], [6.209, 0.022, 7.679], [9.723, 0.919, 10.09], [0.701, 8.116, 7.501], [10.209, 9.089, 5.483], [0.842, 4.094, 10.604], [3.353, 4.414, 13.555], [6.171, 10.5, 6.049], [0.667, 1.459, 7.939], [8.089, 5.651, 10.866], [7.69, 5.654, 13.72], [4.272, 7.905, 10.115], [5.818, 1.536, 5.588], [7.659, 10.104, 5.473], [1.819, 3.884, 8.189], [4.148, 8.184, 6.137], [5.887, 1.155, 8.788], [1.2, 8.951, 6.197], [4.926, 4.071, 6.034], [9.696, 1.158, 8.529], [5.078, 9.391, 5.548], [9.857, 4.752, 12.611], [4.796, 4.092, 11.006], [1.77, 10.483, 6.209], [5.759, 2.565, 7.998], [4.153, 7.454, 20.294], [4.322, 2.182, 23.83], [0.322, 9.185, 22.242], [6.756, 3.843, 20.541], [4.523, 8.888, 13.286], [5.174, 9.237, 20.081], [6.988, 7.432, 22.728], [9.366, 7.461, 20.415], [4.325, 5.68, 23.829], [3.179, 0.432, 24.252], [9.397, 0.414, 20.246], [5.621, 7.43, 24.2], [9.191, 2.201, 18.422], [0.324, 5.684, 22.242], [5.573, 9.184, 22.244], [9.176, 5.72, 18.687], [0.37, 3.932, 24.197], [8.098, 2.182, 22.439], [8.101, 5.682, 22.437], [2.725, 4.008, 18.954], [6.673, 7.421, 20.578], [8.163, 3.978, 16.836], [3.385, 1.188, 16.535], [5.298, 5.735, 20.147], [5.596, 4.886, 15.898], [1.452, 0.352, 20.349], [8.429, 3.932, 24.25], [0.052, 5.682, 20.178], [5.57, 2.183, 22.243], [3.181, 7.433, 24.251], [4.194, 4.004, 20.399], [3.62, 9.259, 18.562], [0.319, 2.181, 22.239], [9.574, 2.181, 23.827], [3.178, 3.932, 24.255], [4.186, 0.558, 20.186], [5.62, 3.931, 24.199], [9.577, 9.181, 23.83], [6.711, 0.515, 20.559], [9.574, 5.681, 23.827], [0.372, 0.433, 24.199], [8.059, 4.04, 18.889], [1.737, 3.932, 22.726], [2.851, 9.183, 22.44], [2.835, 0.695, 18.552], [5.573, 5.681, 22.242], [4.118, 2.399, 18.506], [1.455, 7.509, 20.6], [1.466, 3.886, 20.633], [8.431, 0.434, 24.254], [4.324, 9.182, 23.829], [6.987, 0.432, 22.729], [4.0, 5.742, 18.456], [0.028, 9.126, 20.193], [7.896, 7.336, 18.908], [0.103, 8.166, 15.662], [2.848, 2.183, 22.441], [2.852, 5.681, 22.44], [5.391, 2.241, 20.123], [5.621, 0.434, 24.201], [1.737, 0.431, 22.725], [2.64, 7.437, 18.845], [6.611, 9.208, 18.67], [8.099, 9.182, 22.446], [1.739, 7.432, 22.726], [9.485, 3.87, 20.344], [8.43, 7.429, 24.254], [0.372, 7.433, 24.198], [6.987, 3.932, 22.726], [6.668, 5.641, 18.702], [7.901, 0.376, 18.876], [0.123, 2.154, 20.08], [9.099, 9.098, 18.518], [5.111, 7.272, 16.201], [8.838, 0.282, 16.768], [3.36, 0.769, 13.542], [1.468, 5.644, 18.8], [7.297, 2.038, 15.292], [5.079, 8.907, 15.105], [2.499, 7.011, 16.809], [1.948, 1.717, 14.967], [5.277, 2.437, 16.282], [3.018, 8.967, 15.282], [0.951, 8.676, 18.4], [8.811, 2.313, 16.295], [6.878, 6.372, 15.413], [10.313, 9.507, 16.992], [10.323, 2.583, 15.306], [2.968, 4.053, 16.798], [6.695, 8.018, 14.502], [1.524, 2.343, 18.629], [3.688, 5.731, 16.331], [5.587, -0.022, 15.772], [1.097, 0.287, 17.028], [3.1, 5.735, 14.457], [1.448, 8.67, 14.407], [6.648, 2.057, 18.374], [4.39, 4.855, 12.387], [0.786, -0.17, 14.307]]}, "run_times": ["melt and quench of 2 cells with the learned potential PET-MAD, 64 runs (171 atoms): 2,318 to 5,538 s each on 4 vCPUs (AMD EPYC, Intel Xeon).", "r²SCAN relaxation, 128 runs (171 atoms): 137 to 704 s each on 16 vCPUs (AMD EPYC, Intel Xeon).", "HSE06 single point, 4 runs (171 atoms): 494 to 1,164 s each on 16 vCPUs (AMD EPYC, Intel Xeon)."]}